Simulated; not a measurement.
{"formula": "Sm2EuBeO5", "space_group": "P2_1/c", "property": "relaxed structure and formation energy", "method": {"name": "r²SCAN", "program": "our DFT code", "known_error": "On compounds of trivalent lanthanides with 4f in the core in our tests, it missed measured volumes by 1.5% and five formation enthalpies by 0.1 eV per atom on average. Its competing phases and elements may have used any of our builds. Put on one zero, their energies agreed within 0.13 meV per atom in nine of ten, but about one magnetic run in fifty ended in another state."}, "notes": ["A learned potential took the relaxation's first steps, and DFT finished it. No distortion of lower symmetry was looked for, except any that an order of spins or orbitals brings, so the crystal may be unstable against one.", "The hull is built from a list of measured and predicted phases of these elements, in the same method. Most of those were relaxed by a learned potential and then loosely by DFT, which in a few left the potential's cell as it was.", "A label such as Sm1 counts that element's sites, in the structure's order.", "Our list of phases has no other structure of this formula, so none was compared.", "Sm is calculated as trivalent, with its 4f electrons held in the core, so their moment and levels are left out. Its PAW file is pslibrary's, regenerated with an added f projector that was set by agreement with VASP.", "r²SCAN can choose the wrong magnetic order, or give one to a crystal that really has none."], "caution": "Some of these results are doubtful; see the notes after them.", "structure": {"cell": {"a": 7.189, "b": 6.499, "c": 9.44, "beta": 90.3}, "sites": [["Sm", "4e", 0.0233, 0.083, 0.1752], ["Sm", "4e", 0.2507, 0.5963, 0.0236], ["Eu", "4e", 0.4791, 0.0813, 0.1722], ["Be", "4e", 0.2462, 0.1919, 0.9], ["O", "4e", 0.0576, 0.1848, 0.4325], ["O", "4e", 0.2271, 0.6665, 0.7776], ["O", "4e", 0.2322, 0.133, 0.7258], ["O", "4e", 0.2326, 0.5223, 0.4901], ["O", "4e", 0.4394, 0.1937, 0.4334]], "relaxed_in": "r²SCAN", "before_relaxation": {"source": "a measured one from the Crystallography Open Database", "space_group": "P2_1/c", "cell": {"a": 7.151, "b": 6.482, "c": 9.439, "beta": 90.24}, "sites": [["Sm", "4e", 0.0226, 0.0807, 0.1742], ["Sm", "4e", 0.2499, 0.5961, 0.024], ["Eu", "4e", 0.4788, 0.0807, 0.173], ["Be", "4e", 0.2482, 0.1944, 0.8971], ["O", "4e", 0.059, 0.181, 0.432], ["O", "4e", 0.241, 0.668, 0.78], ["O", "4e", 0.243, 0.131, 0.725], ["O", "4e", 0.245, 0.521, 0.494], ["O", "4e", 0.443, 0.19, 0.437]]}}, "values": {"formation_energy_eV_per_atom": -3.443, "energy_above_hull_meV_per_atom": 0, "band_gap_eV": 0.77, "gap_is_direct": false, "least_direct_gap_eV": 0.78, "density_g_per_cm3": 8.16, "volume_Å3_per_atom": 12.25, "magnetic_order_without_the_4f_moments_of_Sm": "ferromagnetic", "kind_of_order_is_decided_in_this_method": false, "net_moment_without_the_4f_moments_of_Sm_μB_per_formula_unit": 7.0, "dimensions_of_bonding": 3, "is_polar": false, "nearest_neighbours_Å": {"Be–O": 1.61, "Sm–O": 2.33, "Eu–O": 2.55}, "neighbours": {"Sm1": "9 O at 2.39 to 2.84 Å and 1 Be at 2.73 Å", "Sm2": "8 O (7 at 2.33 to 2.50 and 1 at 2.86 Å) [distorted SmO₈ triangular dodecahedron]", "Eu": "9 O at 2.55 to 2.77 Å and 1 Be at 2.74 Å", "Be": "4 O (2 at 1.61, 1 at 1.63 and 1 at 1.69 Å) [BeO₄ tetrahedron, angles 105 to 118°]", "O1": "1 Be at 1.61 Å and 5 Sm at 2.33 to 2.84 Å", "O2": "4 Sm (3 at 2.37 to 2.47 and 1 at 2.86 Å) and 2 Eu at 2.62 and 2.71 Å", "O3 and O4": "1 Be at 1.63 to 1.69 Å, 3 Sm at 2.41 to 2.50 Å and 2 Eu at 2.55 to 2.67 Å", "O5": "1 Be at 1.61 Å, 2 Sm at 2.35 and 2.48 Å and 3 Eu (1 at 2.59, 1 at 2.70 and 1 at 2.77 Å)"}, "shortest_distances_of_other_pairs_Å": {"Sm–Eu": 3.28, "Sm–Sm": 3.42, "Eu–Eu": 3.43}, "lowest_mixture_of_other_formulas": [{"formula": "Sm2O3", "space_group": "Ia-3", "share_of_atoms": 0.556, "formation_energy_eV_per_atom": -3.729, "structure_is_from": "the Materials Project"}, {"formula": "BeO", "space_group": "P6_3mc", "share_of_atoms": 0.222, "formation_energy_eV_per_atom": -2.978, "structure_is_from": "the Materials Project"}, {"formula": "EuO", "space_group": "Fm-3m", "share_of_atoms": 0.222, "formation_energy_eV_per_atom": -3.03, "structure_is_from": "the Materials Project"}], "energy_above_that_mixture_meV_per_atom": -36}, "measured": ["Measured at an unlisted temperature: a = 7.151 Å, b = 6.482 Å, c = 9.439 Å and β = 90.24° (Müller-Buschbaum and Wolters, Journal of Alloys and Compounds, 1994; COD 2002877). The relaxed volume is 0.8% larger. In the measured cell, the relaxed fractional coordinates put every atom within 0.11 Å of its measured place.", "Measured: volume 12.15 Å³/atom (diffraction)."], "notes_on_the_results": {"notes": ["Through its 9 O, Sm1 shares faces with 6 Sm, 2 Eu and 1 Be, edges with 2 Sm and 2 Be, and corners with 3 Sm and 6 Eu. Through its 8 O, Sm2 shares faces with 3 Sm and 3 Eu, edges with 4 Sm, 2 Eu and 1 Be, and corners with 3 Sm, 1 Eu and 4 Be. Through its 9 O, Eu shares faces with 5 Sm, 3 Eu and 1 Be, edges with 2 Sm and 2 Be, and corners with 7 Sm and 2 Eu. Through its 4 O, Be shares faces with 1 Sm and 1 Eu, edges with 3 Sm and 2 Eu, and corners with 4 Sm.", "The formation energy is relative to rhombohedral Sm, distorted bcc Eu (antiferromagnetic in r²SCAN), hcp Be and O₂ molecules.", "The relaxed crystal is itself among the listed phases, one from the Materials Project, and the Materials Project or the COD lists a sample in its space group.", "Holding 4f in the core leaves false steps in formation energy from one lanthanide to the next. In our tests against measurement, and relative to La₂O₃, the sesquioxides in plain r²SCAN are bound too weakly by 0.4 eV for each Pr, 0.25 for Nd and 0.1 for Sm, and too strongly by up to 0.1 for Tb to Er and 0.2 for Tm. Gd's and Lu's, with 4f in the valence, are 0.15 and 0.2 too weak on that scale. The steps are smaller in alloys. The energy above the hull mostly cancels these steps. r²SCAN can make the volume of a compound of divalent Eu 5% too small. A frozen 4f shell overstates the lanthanides' contraction. In our r²SCAN tests against measured cells, insulators' volumes were typically 2% too large with Pr or Nd and 1 to 2% too small with Dy to Tm, against 0.5% too large with Y, La or Lu. Sm's empty 4f level may really lie below the conduction band, and narrow the gap.", "The magnetic order is undecided, since the lowest states are too close to rank with confidence.", "The gap depends on the order: in r²SCAN and on the same k-points, another state, with opposed spins and no net moment, has a gap that is 0.11 eV wider.", "The band gap is indirect, from the zone-boundary point k = (0.5, 0, 0) to Γ. Both edges of the gap belong to the majority spin. The least direct gap within one spin lies at Γ. r²SCAN puts europium's filled 4f states too high, so the real gap may be much wider than r²SCAN's. Here k is in the reciprocal axes of the conventional cell."]}, "run_times": {"relaxation_and_ground_state": ["The learned potential PET-OMat, first guess at the structure, which DFT may not use (36 atoms): 17 s on 4 vCPUs (AMD EPYC).", "Our DFT code, r²SCAN single point, 19 runs (spin-polarised): from 15 s (36 atoms, 24 k-points) to 98 s (72 atoms, 48 k-points) on 16 vCPUs (AMD EPYC), summing to 13 min.", "Our DFT code, r²SCAN relaxation (36 atoms, 48 k-points, spin-polarised, 5 steps): 38 s on 16 vCPUs (AMD EPYC).", "Our DFT code, r²SCAN single point with band energies, 2 runs (36 atoms, 96 k-points, spin-polarised): 43 s (bands at 10 k-points) and 1.8 min (bands at 120 k-points) on 16 vCPUs (AMD EPYC).", "Together these used 4.4 vCPU-hours."]}}